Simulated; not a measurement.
{"formula": "Rb4GaBr5", "space_group": "I4", "property": "electric field gradients and quadrupole couplings", "method": {"name": "r²SCAN+rVV10", "program": "dft", "known_error": "In our tests on 74 crystals, 83 quadrupole couplings of various elements lay typically 10% from the measured ones, and within 25% four times in five, though small ones can be far off."}, "notes": ["The gradients are for atoms at rest. Vzz is the tensor's principal value of largest size. A coupling is the size of eQVzz/h, for the isotope's tabulated quadrupole moment Q (Stone, IAEA, INDC(NDS)-0833, 2021). A site's number counts its element's sites in the structure's order.", "The remaining notes are on the crystal's structure and ground state.", "The gap of a halide in r²SCAN+rVV10 is typically 25 to 35% too narrow, by our tests."], "values": {"sites": {"Rb": {"Vzz_1e21_V_per_m2": -1.23, "asymmetry": 0.78, "isotope": "87Rb", "quadrupole_coupling_size_MHz": 3.96, "highest_NQR_line_MHz": 2.17}, "Ga": {"Vzz_1e21_V_per_m2": -4.97, "asymmetry": 0.0, "isotope": "69Ga", "quadrupole_coupling_size_MHz": 20.5, "highest_NQR_line_MHz": 10.3}, "Br1": {"Vzz_1e21_V_per_m2": 13.1, "asymmetry": 0.0, "Vzz_axis": "along c (towards a neighbouring Ga)", "isotope": "79Br", "quadrupole_coupling_size_MHz": 97.8, "highest_NQR_line_MHz": 48.9}, "Br2": {"Vzz_1e21_V_per_m2": 4.07, "asymmetry": 0.08, "Vzz_axis": "along its bonds to Ga and Rb", "isotope": "79Br", "quadrupole_coupling_size_MHz": 30.4, "highest_NQR_line_MHz": 15.2}}}, "structure": {"cell": {"a": 10.597, "c": 6.799}, "sites": [["Rb", "8c", 0.0966, 0.2971, 0], ["Ga", "2a", 0, 0, 0.5104], ["Br", "2a", 0, 0, 0.1099], ["Br", "8c", 0.0952, 0.2894, 0.5003]], "relaxed_in": "r²SCAN+rVV10", "starting_structure": "a calculated one from the Alexandria database"}, "ground_state": {"method": "r²SCAN+rVV10", "program": "dft", "energy_above_hull_meV_per_atom": 63, "magnetic_order": "none"}, "notes_on_the_results": {"notes": ["By Löwdin's projections, Br1's p orbital along the axis of Vzz holds 1.74 electrons, and the two across it 1.92 each on average; Br2's p orbital along the axis of Vzz holds 1.86 electrons, and the two across it 1.93 each on average. These counts move charge from anions to cations, so they compare only between sites with like neighbours, and to about 0.03 electron. In our tests an imbalance of under 0.2 electron followed the gradient poorly."]}, "run_times": {"this_property": ["r²SCAN+rVV10 single point with electric field gradients (10 atoms, 96 k-points): 28 s on 4 vCPUs (Intel Xeon).", "r²SCAN+rVV10 single point (10 atoms, 96 k-points): 36 s on 4 vCPUs (Intel Xeon).", "Together these used 4.3 vCPU-minutes."]}}